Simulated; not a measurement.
{"formula": "PrAsS", "space_group": "Pnma", "property": "plasma frequency and Fermi velocity", "method": {"name": "r²SCAN", "program": "Our DFT code and BoltzTraP2 26.3.1", "known_error": "In our tests on 28 metals, its plasma frequencies missed the measured ones by 13% in the median and were mostly too high, most of all in the magnets Fe and FeSn, at 1.7 and 2.6 times the measured."}, "notes": ["The remaining notes are on the crystal's structure and ground state.", "Pr is calculated as trivalent, with its 4f electrons held in the core, so their moment and levels are left out. Its PAW file is pslibrary's, regenerated with an added f projector that was set by agreement with VASP."], "caution": "Some of these results are doubtful; see the notes after them.", "structure": {"cell": {"a": 17.693, "b": 3.935, "c": 4.015}, "sites": [["Pr", "4c", 0.1454, 0.25, 0.2298], ["As", "4c", 0.002, 0.25, 0.7038], ["S", "4c", 0.3132, 0.25, 0.2326]], "relaxed_in": "r²SCAN", "starting_structure": "a calculated one from the Materials Project"}, "values": {"plasma_frequency_eV": null, "rms_fermi_velocity_1e5_m_per_s": null, "resistivity_times_mean_free_path_1e-16_ohm_m2": null}, "ground_state": {"method": "r²SCAN", "program": "our DFT code", "energy_above_hull_meV_per_atom": 0, "magnetic_order_without_4f_moments": "none"}, "notes_on_the_results": {"notes": ["The sums over the Fermi surface are at 300 K, without spin–orbit coupling. The plasma frequency is Drude's, unscreened. All electrons are taken to have one mean free path λ, which isn't calculated. Correlations that make electrons heavier are left out. The figures below failed a check, so they are only a guide, and aren't given as values.", "The plasma frequency is 0.61 eV along b, 0.29 along c and 0.08 along a, with a root mean square of 0.39. The root-mean-square velocity is 6.47 × 10⁵ m/s. On their own k-mesh, these sums have 0.003 states per eV and atom at the Fermi level.", "The resistivity times λ is 1000 × 10⁻¹⁶ Ω m² along b, 3100 along c and 37000 along a, with a harmonic mean of 2300. A product of over 999 isn't given as a value, since it is only rough, and the k-mesh's noise can make it far too low.", "With under 0.02 states per eV and atom at the Fermi level the sums are unsure, since the k-meshes may miss or misjudge such small pockets of carriers. The valence and conduction bands overlap by next to nothing, if at all, so the number of carriers depends strongly on the temperature.", "These figures aren't settled: between the two densest k-meshes that were used, the lowest, the middle and the highest plasma frequency differ by 0.03, 0.02 and 0.14 eV, and their root mean square by 20%.", "A plasma frequency under 0.2 eV may be mostly the k-mesh's noise.", "These figures fail our check of the slopes at some points, where the interpolated ones are about 10% too shallow.", "The remaining notes are on the crystal's structure and ground state.", "Learned potentials relaxed some other structures of this formula and put them higher, and DFT didn't calculate them, so one may still be lower.", "The ground state's bands, in r²SCAN, touch or overlap only slightly, and that functional can close a real gap."]}, "run_times": {"this_property": ["Our DFT code, r²SCAN single point with band energies, 24 runs (12 atoms, 80 k-points): from 11 s (bands at 60 k-points) to 78 s (bands at 1,601 k-points) on 16 vCPUs, summing to 15 min.", "BoltzTraP2, band interpolation and Boltzmann transport, 5 runs (12 atoms, 4 bands): from 2 s (60 irreducible k-points) to 37 s (2,380 irreducible k-points) on 4 vCPUs (AMD EPYC), summing to 53 s.", "BoltzTraP2, band interpolation and Boltzmann transport, 2 runs (12 atoms, 4 bands): 2.0 min (6,353 irreducible k-points) and 9.8 min (12,810 irreducible k-points) on 32 vCPUs.", "Together these used 10 vCPU-hours."]}}